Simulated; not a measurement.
{"formula": "Na3ScF7", "space_group": "Cm", "property": "magnetic ground state among collinear orders", "method": {"name": "r²SCAN", "program": "dft", "known_error": "On oxides and halides that come out as metals without a U in our tests, it told rightly whether a magnet has a net moment or is an antiferromagnet in 25 of 44, and gave moments to 32 of 38 that have no magnetic order. Its competing phases and elements may have used any of our builds. Put on one zero, their energies agreed within 0.13 meV per atom in nine of ten, but about one magnetic run in fifty ended in another state."}, "notes": ["The moments are spins alone, and a site's is that within a sphere whose radius is about 0.4 of its atom's shortest bond.", "A label such as F4 counts that element's sites, in the structure's order.", "r²SCAN can give a metal moments that are too large, or that the real one lacks, and can choose the wrong order."], "caution": "Some of these results are doubtful; see the notes after them.", "values": {"magnetic_order": "ferromagnetic", "kind_of_order_is_decided_in_this_method": false, "net_moment_μB_per_formula_unit": 1.0, "magnetisation_T": 0.083, "site_moments_μB": {"F4": 0.25, "F5": 0.25}, "spin_polarisation_at_fermi_level_percent": -100, "whole_band_gap_of_the_insulating_spin_eV": 7.62, "list_of_orders": [{"order": "parallel spins", "energy_meV_per_magnetic_atom": 0}, {"order": "spins opposed in none of the F4–F5 pairs at 2.46 Å, none of the F4–F4 pairs at 2.88 Å and all of the F5–F5 pairs at 3.96 Å", "energy_meV_per_magnetic_atom": 0.0}, {"order": "spins opposed in none of the F4–F5 pairs at 2.46 Å, all of the F4–F4 pairs at 2.88 Å and none of the F5–F5 pairs at 3.96 Å", "energy_meV_per_magnetic_atom": 1.1}]}, "structure": {"cell": {"a": 7.924, "b": 7.708, "c": 5.948, "beta": 129.32}, "sites": [["Na", "2a", 0, 0, 0], ["Na", "4b", 0.0002, 0.2752, 0.4348], ["Sc", "2a", 0.438, 0, 0.8709], ["F", "2a", 0.1279, 0, 0.4822], ["F", "2a", 0.3159, 0, 0.082], ["F", "2a", 0.629, 0, 0.758], ["F", "4b", 0.1459, 0.3131, 0.1941], ["F", "4b", 0.3866, 0.2588, 0.7196]], "relaxed_in": "r²SCAN", "starting_structure": "a calculated one from the Alexandria database"}, "ground_state": {"method": "r²SCAN", "program": "dft", "energy_above_hull_meV_per_atom": 55}, "notes_on_the_results": {"notes": ["By their coarse meshes of k-points, the list's energies can be several meV off.", "The polarisation is averaged over about 0.1 eV, and is negative since it favours the minority spin.", "The magnetic order is undecided, since the lowest states are too close to rank with confidence. One of them has opposed spins and no net moment, and the values are for another.", "This is the lowest state found from 19 collinear starts. The list's distances and energies, per magnetic atom, are from rougher runs with fewer k-points, on the structure relaxed from parallel spins. With the full k-points, and relaxed only where that promised a gain, the best other state lies within 0.1 meV per magnetic atom of it. The list leaves out further states, from +2.4 up. The atoms that count as magnetic here are 4/7 of the F.", "It is a half-metal, with its gap in the majority spin. The crystal's carriers and moments are those of holes in its anions' p bands. A functional without exact exchange spreads such holes too far, and so can a hybrid on the same symmetric structure. A real crystal would probably trap them, on single anions or in bonds between two, and not be a magnetic metal."]}}